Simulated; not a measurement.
{"formula": "Ca4PtBi", "space_group": "C2/c", "property": "electric field gradients and quadrupole couplings", "method": {"name": "r²SCAN", "program": "dft", "known_error": "These runs use's own PAW data, which differ from the ground state's."}, "notes": ["Spin–orbit coupling is left out, which can move the gradients at and beside Pt and Bi. In our tests it moved some heavy elements' by next to nothing, and Bi's in Bi₂Se₃ by over half.", "We haven't compared a gradient at Pt with measurement, so the known error doesn't cover it."], "caution": "Some of these results are doubtful; see the notes after them.", "structure": {"cell": {"a": 9.633, "b": 13.881, "c": 6.631, "beta": 120.58}, "sites": [["Ca", "8f", 0.1137, 0.1691, 0.0836], ["Ca", "8f", 0.22, 0.4393, 0.2978], ["Pt", "4e", 0, 0.0014, 0.25], ["Bi", "4e", 0, 0.6353, 0.25]], "relaxed_in": "r²SCAN", "starting_structure": "a calculated one from the Alexandria database"}, "values": {"sites": {"Ca1": {"Vzz_1e21_V_per_m2": -1.76, "asymmetry": 0.38, "isotope": "43Ca", "quadrupole_coupling_size_MHz": 1.74, "highest_NQR_line_MHz": 0.368}, "Ca2": {"Vzz_1e21_V_per_m2": -2.71, "asymmetry": 0.52, "isotope": "43Ca", "quadrupole_coupling_size_MHz": 2.67, "highest_NQR_line_MHz": 0.556}, "Pt": {"Vzz_1e21_V_per_m2": -7.08, "asymmetry": 0.84}, "Bi": {"Vzz_1e21_V_per_m2": 18.3, "asymmetry": 0.07, "Vzz_axis": "at 56° to its shortest bond (to Ca)", "isotope": "209Bi", "quadrupole_coupling_size_MHz": 187, "highest_NQR_line_MHz": 31.1}}}, "ground_state": {"method": "r²SCAN", "program": "dft", "energy_above_hull_meV_per_atom": 104, "magnetic_order": "none"}, "notes_on_the_results": {"notes": ["The gradients are for atoms at rest. Vzz is the tensor's principal value of largest size. A coupling is the size of eQVzz/h, for the isotope's tabulated quadrupole moment Q (Stone, IAEA, INDC(NDS)-0833, 2021, and for Bi arXiv:2503.19488). A site's number counts its element's sites in the structure's order.", "By Löwdin's projections in the DFT code, Bi's p orbital along the axis of Vzz holds 1.39 electrons, and the two across it 1.43 each on average. These counts move charge from anions to cations, so they compare only between sites with like neighbours, and to about 0.03 electron. In our tests an imbalance of under 0.2 electron followed the gradient poorly.", "The gradient at Pt is what is left of large parts that cancel.", "At Ca1, Ca2 and Pt, a coarser mesh of k-points may change the gradient by up to a quarter, or by 0.04 × 10²¹ V/m² where it is small.", "Where the asymmetry is near 1, Vzz's sign and axis say little."]}, "run_times": {"this_property": ["r²SCAN single point with electric field gradients (12 atoms, 480 k-points): 4.6 min on 4 vCPUs (Intel Xeon).", "r²SCAN single point with electric field gradients on a coarser k-mesh as a check (12 atoms, 240 k-points): 90 s on 4 vCPUs (Intel Xeon).", "r²SCAN single point (12 atoms, 240 k-points): 22 s on 16 vCPUs (Intel Xeon).", "Together these used 30 vCPU-minutes."]}}